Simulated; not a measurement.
{"series": "Responses to fields and strains: ZrO2 with 2 In on cation sites and 1 anion vacancy, in a cell of 32 formula units, as a (001) film", "what_changes": "the strain", "about": "These values are gathered from the members' own records, and the series may have further members that aren't given here. A pair of members is compared in the methods that have both. The methods disagree on it if two put it in opposite orders, each by more than any stated margin, and it's otherwise too close to tell if one is within that margin. Signs are counted likewise. A percentage is null where the mean size is within the margin. Agreement between methods doesn't show that they're right.", "quantities": [{"quantity": "the polar phase's static permittivity normal to the film", "methods_and_checks": ["DFT, for one domain at 0 K, from structures that the learned potential PET-MAD proposed. Each functional has its own relaxations. Against measurements, the static permittivity of stress-free cells in r²SCAN+rVV10 had errors of −31 to +145% (8 values) in HfO2 and its alloys and −11 to +27% (6 values) in ZrO2 and its alloys."], "members": [{"member": "-2%", "r²SCAN+rVV10": 26.5, "r²SCAN": 27.0, "PBEsol": 27.3, "LDA": 26.3}, {"member": "0%", "r²SCAN+rVV10": 27.2, "r²SCAN": 28.1, "PBEsol": 28.0, "LDA": 26.3}, {"member": "2%", "r²SCAN+rVV10": 29.2, "r²SCAN": 30.5, "PBEsol": 30.0, "LDA": 27.5}], "agreement": {"margin": 0.3, "all methods": {"on_each_member's_sign": {"agree": 3, "disagree": 0}, "on_each_pair's_order": {"agree": 2, "disagree": 0, "too_close_to_tell": 1}}, "r²SCAN against r²SCAN+rVV10": {"on_each_member's_sign": {"agree": 3, "disagree": 0}, "on_each_pair's_order": {"agree": 3, "disagree": 0}, "mean_difference": 0.9, "mean_absolute_difference_as_percent_of_the_mean_size": 3.3, "mean_absolute_difference_in_changes_between_members_as_percent_of_their_mean_size": 29.6}, "PBEsol against r²SCAN+rVV10": {"on_each_member's_sign": {"agree": 3, "disagree": 0}, "on_each_pair's_order": {"agree": 3, "disagree": 0}, "mean_difference": 0.8, "mean_absolute_difference_as_percent_of_the_mean_size": 2.9, "mean_absolute_difference_in_changes_between_members_as_percent_of_their_mean_size": 0.0}, "LDA against r²SCAN+rVV10": {"on_each_member's_sign": {"agree": 3, "disagree": 0}, "on_each_pair's_order": {"agree": 2, "disagree": 0, "too_close_to_tell": 1}, "mean_difference": -0.933, "mean_absolute_difference_as_percent_of_the_mean_size": 3.4, "mean_absolute_difference_in_changes_between_members_as_percent_of_their_mean_size": 55.6}}}, {"quantity": "the polar phase's e33, in C/m²", "methods_and_checks": ["DFT, for one domain at 0 K, from structures that the learned potential PET-MAD proposed. Each functional has its own relaxations. Signs are for an axis along the polarisation, as counted from the fluorite structure. This quantity wasn't checked against measurements in HfO2 or ZrO2."], "members": [{"member": "-2%", "r²SCAN+rVV10": -0.72, "r²SCAN": -0.53, "PBEsol": -0.67, "LDA": -0.93}, {"member": "0%", "r²SCAN+rVV10": -1.36, "r²SCAN": -1.21, "PBEsol": -1.29, "LDA": -1.49}, {"member": "2%", "r²SCAN+rVV10": -1.97, "r²SCAN": -1.88, "PBEsol": -1.9, "LDA": -2.02}], "agreement": {"margin": 0.015, "all methods": {"on_each_member's_sign": {"agree": 3, "disagree": 0}, "on_each_pair's_order": {"agree": 3, "disagree": 0}}, "r²SCAN against r²SCAN+rVV10": {"on_each_member's_sign": {"agree": 3, "disagree": 0}, "on_each_pair's_order": {"agree": 3, "disagree": 0}, "mean_difference": 0.143, "mean_absolute_difference_as_percent_of_the_mean_size": 10.6, "mean_absolute_difference_in_changes_between_members_as_percent_of_their_mean_size": 8.0}, "PBEsol against r²SCAN+rVV10": {"on_each_member's_sign": {"agree": 3, "disagree": 0}, "on_each_pair's_order": {"agree": 3, "disagree": 0}, "mean_difference": 0.0633, "mean_absolute_difference_as_percent_of_the_mean_size": 4.7, "mean_absolute_difference_in_changes_between_members_as_percent_of_their_mean_size": 1.6}, "LDA against r²SCAN+rVV10": {"on_each_member's_sign": {"agree": 3, "disagree": 0}, "on_each_pair's_order": {"agree": 3, "disagree": 0}, "mean_difference": -0.13, "mean_absolute_difference_as_percent_of_the_mean_size": 9.6, "mean_absolute_difference_in_changes_between_members_as_percent_of_their_mean_size": 12.8}}}, {"quantity": "the polar phase's d33 with its plane clamped, in pm/V", "methods_and_checks": ["DFT, for one domain at 0 K, from structures that the learned potential PET-MAD proposed. Each functional has its own relaxations. Signs are for an axis along the polarisation, as counted from the fluorite structure. This quantity wasn't checked against measurements in HfO2 or ZrO2."], "members": [{"member": "-2%", "r²SCAN+rVV10": -1.77, "r²SCAN": -1.29, "PBEsol": -1.69, "LDA": -2.23}, {"member": "0%", "r²SCAN+rVV10": -3.59, "r²SCAN": -3.18, "PBEsol": -3.54, "LDA": -3.93}, {"member": "2%", "r²SCAN+rVV10": -5.68, "r²SCAN": -5.42, "PBEsol": -5.71, "LDA": -5.9}], "agreement": {"margin": 0.05, "all methods": {"on_each_member's_sign": {"agree": 3, "disagree": 0}, "on_each_pair's_order": {"agree": 3, "disagree": 0}}, "r²SCAN against r²SCAN+rVV10": {"on_each_member's_sign": {"agree": 3, "disagree": 0}, "on_each_pair's_order": {"agree": 3, "disagree": 0}, "mean_difference": 0.383, "mean_absolute_difference_as_percent_of_the_mean_size": 10.4, "mean_absolute_difference_in_changes_between_members_as_percent_of_their_mean_size": 5.6}, "PBEsol against r²SCAN+rVV10": {"on_each_member's_sign": {"agree": 3, "disagree": 0}, "on_each_pair's_order": {"agree": 3, "disagree": 0}, "mean_difference": 0.0333, "mean_absolute_difference_as_percent_of_the_mean_size": 1.4, "mean_absolute_difference_in_changes_between_members_as_percent_of_their_mean_size": 2.8}, "LDA against r²SCAN+rVV10": {"on_each_member's_sign": {"agree": 3, "disagree": 0}, "on_each_pair's_order": {"agree": 3, "disagree": 0}, "mean_difference": -0.34, "mean_absolute_difference_as_percent_of_the_mean_size": 9.2, "mean_absolute_difference_in_changes_between_members_as_percent_of_their_mean_size": 6.1}}}, {"quantity": "the tetragonal phase's static permittivity normal to the film, with its fourfold axis in the film's plane", "methods_and_checks": ["DFT, for one domain at 0 K, from structures that the learned potential PET-MAD proposed. Each functional has its own relaxations. Against measurements, the static permittivity of stress-free cells in r²SCAN+rVV10 had errors of −31 to +145% (8 values) in HfO2 and its alloys and −11 to +27% (6 values) in ZrO2 and its alloys."], "members": [{"member": "-2%", "r²SCAN+rVV10": 50.2, "r²SCAN": 57.4, "PBEsol": 54.4, "LDA": 43.4}, {"member": "0%", "r²SCAN+rVV10": 68.3, "r²SCAN": 78.7, "PBEsol": 76.1, "LDA": 57.7}], "agreement": {"margin": 0.6, "all methods": {"on_each_member's_sign": {"agree": 2, "disagree": 0}, "on_each_pair's_order": {"agree": 1, "disagree": 0}}, "r²SCAN against r²SCAN+rVV10": {"on_each_member's_sign": {"agree": 2, "disagree": 0}, "on_each_pair's_order": {"agree": 1, "disagree": 0}, "mean_difference": 8.8, "mean_absolute_difference_as_percent_of_the_mean_size": 14.9, "mean_absolute_difference_in_changes_between_members_as_percent_of_their_mean_size": 17.7}, "PBEsol against r²SCAN+rVV10": {"on_each_member's_sign": {"agree": 2, "disagree": 0}, "on_each_pair's_order": {"agree": 1, "disagree": 0}, "mean_difference": 6.0, "mean_absolute_difference_as_percent_of_the_mean_size": 10.1, "mean_absolute_difference_in_changes_between_members_as_percent_of_their_mean_size": 19.9}, "LDA against r²SCAN+rVV10": {"on_each_member's_sign": {"agree": 2, "disagree": 0}, "on_each_pair's_order": {"agree": 1, "disagree": 0}, "mean_difference": -8.7, "mean_absolute_difference_as_percent_of_the_mean_size": 14.7, "mean_absolute_difference_in_changes_between_members_as_percent_of_their_mean_size": 21.0}}}, {"quantity": "the monoclinic phase's static permittivity normal to the film, with its long axis (when stress-free) along the film's normal and its twofold axis in the film's plane", "methods_and_checks": ["DFT, for one domain at 0 K, from structures that the learned potential PET-MAD proposed. Each functional has its own relaxations. Against measurements, the static permittivity of stress-free cells in r²SCAN+rVV10 had errors of −31 to +145% (8 values) in HfO2 and its alloys and −11 to +27% (6 values) in ZrO2 and its alloys."], "members": [{"member": "-2%", "r²SCAN+rVV10": 15.9, "r²SCAN": 16.1, "PBEsol": 16.5, "LDA": 15.6}, {"member": "0%", "r²SCAN+rVV10": 16.3, "r²SCAN": 16.6, "PBEsol": 16.9, "LDA": 16.0}], "agreement": {"margin": 0.2, "all methods": {"on_each_member's_sign": {"agree": 2, "disagree": 0}, "on_each_pair's_order": {"agree": 1, "disagree": 0}}, "r²SCAN against r²SCAN+rVV10": {"on_each_member's_sign": {"agree": 2, "disagree": 0}, "on_each_pair's_order": {"agree": 1, "disagree": 0}, "mean_difference": 0.25, "mean_absolute_difference_as_percent_of_the_mean_size": 1.6, "mean_absolute_difference_in_changes_between_members_as_percent_of_their_mean_size": 25.0}, "PBEsol against r²SCAN+rVV10": {"on_each_member's_sign": {"agree": 2, "disagree": 0}, "on_each_pair's_order": {"agree": 1, "disagree": 0}, "mean_difference": 0.6, "mean_absolute_difference_as_percent_of_the_mean_size": 3.7, "mean_absolute_difference_in_changes_between_members_as_percent_of_their_mean_size": 0.0}, "LDA against r²SCAN+rVV10": {"on_each_member's_sign": {"agree": 2, "disagree": 0}, "on_each_pair's_order": {"agree": 1, "disagree": 0}, "mean_difference": -0.3, "mean_absolute_difference_as_percent_of_the_mean_size": 1.9, "mean_absolute_difference_in_changes_between_members_as_percent_of_their_mean_size": 0.0}}}]}